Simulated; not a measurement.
{"formula": "C2H9AsN4O4S", "space_group": "P-1", "property": "electric field gradients and quadrupole couplings", "method": {"name": "r²SCAN+rVV10", "program": "dft", "known_error": "In our tests on 74 crystals, 83 quadrupole couplings of various elements lay typically 10% from the measured ones, and within 25% four times in five, though small ones can be far off."}, "notes": ["The gradients are for atoms at rest. Vzz is the tensor's principal value of largest size. A coupling is the size of eQVzz/h, for the isotope's tabulated quadrupole moment Q (Stone, IAEA, INDC(NDS)-0833, 2021). A site's number counts its element's sites in the structure's order.", "Our tests had no ²H, and no ¹⁴N in a molecule. Where water or a CH₃, NH₃ or NH₄ group turns, a measured coupling is an average, and can be far smaller.", "The remaining notes are on the crystal's structure and ground state.", "In a crystal of molecules, the gap in r²SCAN+rVV10 was typically 35 to 45% narrower than by G₀W₀ in our tests."], "caution": "Some of these results are doubtful; see the notes after them.", "structure": {"cell": {"a": 4.761, "b": 8.318, "c": 10.838, "alpha": 91.81, "beta": 88.25, "gamma": 91.73}, "sites": [["C", "2i", 0.097, 0.138, 0.2648], ["C", "2i", 0.1637, 0.6482, 0.6191], ["H", "2i", 0.0175, 0.9001, 0.2857], ["H", "2i", 0.1524, 0.3764, 0.2476], ["H", "2i", 0.0987, 0.4238, 0.6932], ["H", "2i", 0.1432, 0.9647, 0.6033], ["H", "2i", 0.33, 0.5842, 0.9027], ["H", "2i", 0.3333, 0.4345, 0.5681], ["H", "2i", 0.3283, 0.2144, 0.1164], ["H", "2i", 0.2914, 0.2316, 0.8684], ["H", "2i", 0.3555, 0.0107, 0.1457], ["As", "2i", 0.2641, 0.6539, 0.1021], ["O", "2i", 0.0102, 0.2787, 0.8156], ["O", "2i", 0.1712, 0.6396, 0.9497], ["O", "2i", 0.3922, 0.4862, 0.1544], ["O", "2i", 0.4781, 0.1936, 0.8983], ["N", "2i", 0.0084, 0.9868, 0.6765], ["N", "2i", 0.0349, 0.2925, 0.2975], ["N", "2i", 0.1882, 0.4907, 0.6238], ["N", "2i", 0.2768, 0.12, 0.1696], ["S", "2i", 0.3534, 0.7599, 0.5171]], "relaxed_in": "r²SCAN+rVV10", "starting_structure": "a measured one from the Crystallography Open Database"}, "values": {"sites": {"C1": {"Vzz_1e21_V_per_m2": 2.42, "asymmetry": 0.51}, "C2": {"Vzz_1e21_V_per_m2": 2.6, "asymmetry": 0.87}, "H1": {"Vzz_1e21_V_per_m2": 2.96, "asymmetry": 0.2, "isotope": "2H", "quadrupole_coupling_size_MHz": 0.204, "highest_NQR_line_MHz": 0.163}, "H2": {"Vzz_1e21_V_per_m2": 2.47, "asymmetry": 0.31, "isotope": "2H", "quadrupole_coupling_size_MHz": 0.171, "highest_NQR_line_MHz": 0.141}, "H3": {"Vzz_1e21_V_per_m2": 2.95, "asymmetry": 0.21, "isotope": "2H", "quadrupole_coupling_size_MHz": 0.204, "highest_NQR_line_MHz": 0.164}, "H4": {"Vzz_1e21_V_per_m2": 3.11, "asymmetry": 0.19, "isotope": "2H", "quadrupole_coupling_size_MHz": 0.215, "highest_NQR_line_MHz": 0.172}, "H5": {"Vzz_1e21_V_per_m2": 2.37, "asymmetry": 0.16, "isotope": "2H", "quadrupole_coupling_size_MHz": 0.164, "highest_NQR_line_MHz": 0.129}, "H6": {"Vzz_1e21_V_per_m2": 3.22, "asymmetry": 0.17, "isotope": "2H", "quadrupole_coupling_size_MHz": 0.223, "highest_NQR_line_MHz": 0.177}, "H7": {"Vzz_1e21_V_per_m2": 3.6, "asymmetry": 0.17, "isotope": "2H", "quadrupole_coupling_size_MHz": 0.249, "highest_NQR_line_MHz": 0.197}, "H8": {"Vzz_1e21_V_per_m2": 2.26, "asymmetry": 0.13, "isotope": "2H", "quadrupole_coupling_size_MHz": 0.156, "highest_NQR_line_MHz": 0.122}, "H9": {"Vzz_1e21_V_per_m2": 3.22, "asymmetry": 0.19, "isotope": "2H", "quadrupole_coupling_size_MHz": 0.223, "highest_NQR_line_MHz": 0.178}, "As": {"Vzz_1e21_V_per_m2": -7.56, "asymmetry": 0.93, "Vzz_axis": "at 29° to its shortest bond (to O)", "isotope": "75As", "quadrupole_coupling_size_MHz": 56.8, "highest_NQR_line_MHz": 32.3}, "O1": {"Vzz_1e21_V_per_m2": 13.2, "asymmetry": 0.1, "isotope": "17O", "quadrupole_coupling_size_MHz": 8.18, "highest_NQR_line_MHz": 2.45}, "O2": {"Vzz_1e21_V_per_m2": -12.6, "asymmetry": 0.95, "isotope": "17O", "quadrupole_coupling_size_MHz": 7.8, "highest_NQR_line_MHz": 2.08}, "O3": {"Vzz_1e21_V_per_m2": 13.5, "asymmetry": 0.26, "isotope": "17O", "quadrupole_coupling_size_MHz": 8.36, "highest_NQR_line_MHz": 2.48}, "O4": {"Vzz_1e21_V_per_m2": 11.8, "asymmetry": 0.95, "isotope": "17O", "quadrupole_coupling_size_MHz": 7.28, "highest_NQR_line_MHz": 1.94}, "N1": {"Vzz_1e21_V_per_m2": -6.45, "asymmetry": 0.54, "isotope": "14N", "quadrupole_coupling_size_MHz": 3.19, "highest_NQR_line_MHz": 2.82}, "N2": {"Vzz_1e21_V_per_m2": -7.71, "asymmetry": 0.53, "isotope": "14N", "quadrupole_coupling_size_MHz": 3.81, "highest_NQR_line_MHz": 3.36}, "N3": {"Vzz_1e21_V_per_m2": -6.19, "asymmetry": 0.48, "isotope": "14N", "quadrupole_coupling_size_MHz": 3.06, "highest_NQR_line_MHz": 2.66}, "N4": {"Vzz_1e21_V_per_m2": -7.97, "asymmetry": 0.37, "isotope": "14N", "quadrupole_coupling_size_MHz": 3.94, "highest_NQR_line_MHz": 3.32}, "S": {"Vzz_1e21_V_per_m2": 21.4, "asymmetry": 0.57, "isotope": "33S", "quadrupole_coupling_size_MHz": 35.8, "highest_NQR_line_MHz": 18.9}}}, "ground_state": {"method": "r²SCAN+rVV10", "program": "dft", "energy_above_hull_meV_per_atom": 94, "magnetic_order": "none"}, "notes_on_the_results": {"notes": ["By Löwdin's projections, As's p orbital along the axis of Vzz holds 0.65 electrons, and the two across it 0.67 each on average. These counts move charge from anions to cations, so they compare only between sites with like neighbours, and to about 0.03 electron. In our tests an imbalance of under 0.2 electron followed the gradient poorly.", "Where the asymmetry is near 1, Vzz's sign and axis say little.", "The remaining notes are on the crystal's structure and ground state.", "Its volume ends 5% smaller than in the measured structure from which it began. The calculation leaves out thermal and zero-point expansion."]}, "run_times": {"this_property": ["r²SCAN+rVV10 single point with electric field gradients (42 atoms, 96 k-points): 27 s on 16 vCPUs (Intel Xeon).", "r²SCAN+rVV10 single point (42 atoms, 96 k-points): 48 s on 16 vCPUs (Intel Xeon).", "Together these used 20 vCPU-minutes."]}}